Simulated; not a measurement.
{"fragment": "CH3CCH2", "formula": "C3H5", "face": "NiAl(100)", "about": "Part of a network of reactions for the thermal atomic layer deposition of NiAl on itself. The slab was cut from the crystal at rev-vdW-DF2's lattice (a = 2.881 Å), and is 8.6 Å thick, with its lowest 57% of atoms held and Al outermost. In rev-vdW-DF2 its surface energy is 26% above that of the lowest face that was tried, (110), at chemical potentials midway between those of the film's equilibria with its two neighbouring solids. In rev-vdW-DF2's tests of this slab with Cl, CO and an adatom, a finer k-mesh than the energies' moved an energy of adsorption by up to 0.02 eV (1.4%), a wider cell (where the site was the same) by 0.007 eV (0.4%), and more held layers by 0.03 eV (1.9%), where the percentages are of those energies' mean size.", "method": "Plane-wave PAW DFT. rev-vdW-DF2 made the structures and vibrations, from starts that learned potentials proposed, and r²SCAN+rVV10, optB88-vdW and RPBE are single points on those structures. optB88-vdW is close kin to rev-vdW-DF2, so their agreement shows little, and RPBE has no dispersion, so it binds large fragments too weakly. A star marks what is adsorbed. Each fragment is alone in its cell on a clean face, where a film that grows is crowded and rough. Energies are electronic, with no zero-point energy unless they say so. The slab is Al48Ni36, with its lowest 48 atoms held, in a cell of 1.00 nm² by 25 Å, with a dipole correction. Its k-mesh is 2×2 shifted for structures and 3×3 shifted for energies, which are extrapolated from a Gaussian smearing of 0.2 eV. Each energy had a search for lower electronic states. rev-vdW-DF2's also tested for a magnet, and the other methods have spin only where it found one. Free molecules and solids were relaxed in rev-vdW-DF2 too, in cells and meshes of their own, and each method has one cutoff for them and the slab. Atoms count as bonded within 1.22 times the sum of their covalent radii plus 0.1 Å, and hollows of different stacking aren't told apart. Wavenumbers are with the slab held still, so by the reduced mass the stretch of a bond to one of its atoms is too low, by up to about half where that atom is much the lighter.", "search": "The learned potential PET-MAD relaxed 112 starts, which were made by docking it at random sites. It then tried 64 changes to the lowest. Another learned potential relaxed 144 more starts. DFT relaxed 3 of the proposed structures.", "known_errors": ["Against 9 binding energies of H, O and small molecules on Ru, Rh and Ir, derived from measurements, the mean absolute error was 0.33 eV (29% of the mean size) in rev-vdW-DF2, 0.49 (43%) in r²SCAN+rVV10, 0.33 (29%) in optB88-vdW and 0.29 (25%) in RPBE. In rev-vdW-DF2, all of them were too strong. RPBE's error is mostly that of NH₃ and two alkanes, which it binds too weakly or not at all. In rev-vdW-DF2, 7 differences between them of over 0.2 eV (0.61 on average) were 25% off, and 100% had the right sign. So rev-vdW-DF2 missed our pass mark (0.2 eV and 25%, with differences under 50% off and 85% right in sign). Trends between faces are barely tested. No measured case had a halogen, a precursor or a large ligand, or was on Mo or a compound.", "A random 75 early fragments were searched again, about three times as hard and from another seed. In rev-vdW-DF2 that found a state over 0.1 eV lower (3% of a mean formation energy) in 6 of them, by at most 0.8 eV. The larger ones among them had had about 50 to 65 starts on PET-MAD, where later ones have 112."], "first_starts_that_became_something_else_on_PET-MAD": {"CH3CCH* + H*": 1}, "formation_energy_eV": {"reaction": "3 CH4(g) → CH3CCH2* + 3.5 H2(g)", "rev-vdW-DF2": 1.78, "r²SCAN+rVV10": 2.02, "optB88-vdW": 1.7, "RPBE": 2.71, "range": "1.01 eV, 49% of their mean size (0.32 eV without RPBE)", "signs": "agree"}, "in_rev-vdW-DF2": {"bonded": "C to 2 Al (×2)", "bonds_to_the_slab_Å": {"C1–Al(s)": [2.21, 2.21], "C4–Al(s)": [2.05, 2.05]}, "own_bonds_Å": {"C1–H2": 1.12, "C1–H3": 1.12, "C1–C4": 1.54, "C4–C5": 1.52, "C5–H6": 1.11, "C5–H7": 1.1, "C5–H8": 1.11}, "bader_charge_e": -2.11, "bader_charges_e": {"C1": -0.88, "H2": -0.0, "H3": -0.0, "C4": -1.19, "C5": 0.03, "H6": -0.02, "H7": -0.02, "H8": -0.02}, "work_function_eV": {"clean": 4.22, "with_it": 4.05}, "largest_move_of_a_slab_atom_Å": 0.29, "wavenumbers_cm-1": "127 155 182 257 279 289 362 420 491 858 970 980 1030 1043 1098 1345 1351 1421 1433 2739 2753 2872 2914 2955", "poses_and_their_eV_above_it_on_the_structures_mesh": [["C to 2 Al (×2)", 0.0], ["C to 1 Al; C to 2 Al", 0.03]], "structure_Å": "C1 0.00 0.00 1.61; H2 -0.80 -0.49 2.22; H3 0.14 0.92 2.23; C4 1.28 -0.85 1.51; C5 1.84 -1.22 2.88; H6 2.09 -0.32 3.48; H7 2.76 -1.83 2.81; H8 1.10 -1.80 3.48; Al(s) -1.31 -0.68 -0.03; Al(s) 0.12 1.47 -0.03; Al(s) 2.53 -0.08 0.08; Al(s) 1.04 -2.31 0.08"}, "run_times": ["a search for a fragment's poses with the learned potential PET-MAD (92 atoms): 461 s on 16 vCPUs (AMD EPYC).", "relaxations with a learned potential, and not DFT (92 atoms): 17 s on one shared H100.", "rev-vdW-DF2 relaxation of a slab, 4 runs (84 to 92 atoms): 53 to 150 s each on 16 vCPUs (AMD EPYC, Intel Xeon).", "rev-vdW-DF2 single point on a slab, with a search for lower electronic states, 4 runs (84 to 92 atoms): 25 to 533 s each on 16 vCPUs (AMD EPYC, Intel Xeon).", "r²SCAN+rVV10 single point on a slab, with a search for lower electronic states, 2 runs (84 to 92 atoms): 140 to 214 s each on 16 vCPUs (AMD EPYC, Intel Xeon).", "optB88-vdW single point on a slab, with a search for lower electronic states, 2 runs (84 to 92 atoms): 37 to 75 s each on 16 vCPUs (AMD EPYC, Intel Xeon).", "RPBE single point on a slab, with a search for lower electronic states, 2 runs (84 to 92 atoms): 54 to 58 s each on 16 vCPUs (Intel Xeon).", "rev-vdW-DF2 force constants of an adsorbate by finite differences in the DFT code, 2 runs (92 atoms): 498 to 569 s each on 16 vCPUs (AMD EPYC)."]}